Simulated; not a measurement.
{"formula": "CrS", "space_group": "P6_3/mmc", "property": "relaxed structure and ground state", "method": {"name": "PBE", "program": "VASP 6.6.1", "in_general": "The crystal is relaxed with density functional theory in VASP, a plane-wave PAW code, using PBE, a GGA functional, with spin. DFT starts from a learned potential's guess (PET-MAD or PET-OMat) where that lies near the starting structure, and from the starting structure too where the guess goes far. A few collinear magnetic orders are tried wherever a moment survives, and the relaxation keeps the starting symmetry unless such an order lowers it. All this is at 0 K, for perfectly ordered crystals, without zero-point energy, spin–orbit coupling, a Hubbard U or long-range dispersion forces. VASP gives the energies, forces and stresses, and our own optimiser moves the atoms and the cell, with the stress corrected for the finite cutoff.", "caveats": ["The ground state's runs didn't search the filling of the open d or f shell, so a state of lower energy, perhaps with a gap, may have been missed."]}, "values": {"volume_Å3_per_atom": 15.25, "density_g_per_cm3": 4.58, "formation_energy_eV_per_atom": -0.511, "band_gap_eV": 0.0, "magnetic_order": "antiferromagnetic", "net_spin_moment_μB_per_formula_unit": 0.0, "largest_atomic_spin_moment_μB": 2.95}, "structure": {"cell": {"a": 3.455, "c": 5.901}, "sites": [["Cr", "2a", 0, 0, 0], ["S", "2c", "1/3", "2/3", 0.25]], "relaxed_in": "PBE", "starting_structure": "a measured one from the Crystallography Open Database", "before_relaxation": {"space_group": "C2/c", "cell": {"a": 3.826, "b": 5.913, "c": 6.089, "beta": 101.6}, "sites": [["Cr", "4a", 0, 0, 0], ["S", "4e", 0, 0.32, 0.25]]}}, "measured": ["The calculation began from the structure of COD 9007443 (Jellinek, Acta Crystallographica, 1957, doi:10.1107/S0365110X57002200)."], "notes_on_the_results": {"notes": ["Relaxed CrS: space group P6_3/mmc, 4 atoms in the primitive cell, 15.25 Å³ per atom, 4.58 g/cm³", "The crystal began in space group C2/c with 4 atoms in the primitive cell, and ended within 0.03 Å of this higher symmetry.", "Neighbours: Cr has 6 S at 2.48 Å and 2 Cr at 2.95 Å [CrS₆ octahedron]. S has 6 Cr at 2.48 Å.", "DFT ends in this structure both from the starting structure and from a learned potential's guess.", "Formation energy: −0.511 eV per atom, from antiferromagnetic bcc Cr (space group Im-3m) and orthorhombic S₈ (space group Fddd).", "Magnetism: antiferromagnetic, with no net moment. Spins are opposed in all of the Cr–Cr pairs at 2.95 Å and in 2/3 at 3.46 Å. The moments within atomic spheres, whose radii are about 0.4 of each atom's shortest bond and so grow with it, are Cr ±2.95 μB.", "This is the lowest state found from 17 collinear starts. On the structure relaxed from parallel spins, rougher runs with fewer k-points give the states these energies in meV per Cr, by the share of Cr–Cr pairs that are opposed: this order (all at 2.86 Å, 2/3 at 3.47 Å, 1/3 at 4.49 Å and 1/3 at 6.00 Å), −85; all at 2.86 Å, 2/3 at 3.47 Å, 1/3 at 4.49 Å and 2/3 at 6.00 Å, −79; all at 2.86 Å, 1/3 at 3.47 Å, 2/3 at 4.49 Å and 2/3 at 6.00 Å, −65; all at 2.86 Å, none at 3.47 Å, all at 4.49 Å and none at 6.00 Å, −62; parallel, 0. With each relaxed and with the full k-points, this state lies 110 meV per Cr below parallel spins. The list leaves out further states, from −58 up.", "This order shifts atoms by up to 0.10 Å, which is averaged out in the structure above. Before that averaging, Cr has 6 S at 2.44 to 2.53 Å.", "Band gap (PBE): none, so it is a metal. The density of states at the Fermi level, averaged over about 0.1 eV, is 0.63 per eV per atom."]}, "run_times": {"this_calculation": ["VASP, PBE single point, 17 runs (light settings): from 17 s (4 atoms, 384 k-points) to 2.0 min (8 atoms, 192 k-points, spin-polarised) on 16 vCPUs, summing to 12 min.", "VASP, PBE single point, 6 runs (16 atoms, spin-polarised, light settings): from 1.7 min to 4.9 min (both of those: 192 k-points) on 32 vCPUs, summing to 17 min.", "The learned potential PET-OMat, finite-difference Hessian to precondition DFT's relaxation, 17 runs: from 5 s (4 atoms) to 10 s (8 atoms) on 4 vCPUs (AMD EPYC), summing to 2.1 min.", "VASP, PBE relaxation, 14 runs (spin-polarised): from 32 s (4 atoms, 128 k-points, 2 steps) to 34 min (8 atoms, 1,024 k-points, 4 steps) on 16 vCPUs, summing to 2.2 h.", "VASP, PBE relaxation, 3 runs (16 atoms, spin-polarised): from 7.2 min (90 k-points, 3 steps) to 44 min (512 k-points, 2 steps) on 32 vCPUs (AMD EPYC), summing to 72 min.", "VASP, PBE single point with band energies (16 atoms, 512 k-points, bands at 274 k-points, spin-polarised): 34 min on 32 vCPUs (Intel Xeon).", "Together these used 103 vCPU-hours."]}}